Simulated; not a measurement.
{"material": "amorphous Ni₇₀W₃₀", "family": "amorphous metals", "design": {"base": "Ni", "second": "W", "second_percent": 30, "third": null, "third_percent": 0, "fourth": null, "fourth_percent": 0}, "nominal_atomic_percent": {"Ni": 70.0, "W": 30.0}, "method": "One cell of this glass, which learned potentials quenched from the melt and DFT then relaxed. One cell's values scatter about the glass's. So fast a quench leaves more disorder than a real glass has, and the composition may really crystallise or unmix. VASP then calculated the cells in r²SCAN at one k-point, without spin. A cell counts as relaxed if no force is over 0.15 eV/Å. For the moduli, our DFT code relaxed the atoms of this cell further, to a tolerance of 0.01 eV/Å, in r²SCAN at one k-point, at VASP's volume and with spin treated as in VASP. No atom moved by more than 0.08 Å. Our DFT code then relaxed the atoms again under each of six strains, at ±1%. A cell gives no moduli if an atom then moves by over 0.15 Å. One k-point is coarse for a metal, so a finer mesh could move the moduli either way. The moduli are Voigt's averages, an upper bound. Neighbours are counted within the mean of their solid-angle shells, and their means are over the atoms. The mean bond length averages each kind of bond's median. The formation energy is from the elements' crystals and molecules, whose runs had their own cutoff and k-meshes, with no correction.", "check_against_measurements": {"summary": "Against measurements on amorphous metals, this method's mean error, and its root-mean-square error in a change, were: density 3% high and 9% (31 cases); Young's modulus 9% low and 17% (58 cases, and 2 with no value). Over amorphous materials of all sorts, they were 1% high and 2% for 50 bond lengths, and 1% high and 13% for 53 coordination numbers. No formation energy or thermal conductivity was compared. Magnetisations were compared almost only for alloys rich in Fe, Co and Ni. The spins start parallel, so a dilute alloy can keep a moment here and really be no ferromagnet, as Co₄₅Y₅₅ did, with 0.12 T. Moduli for which DFT relaxed the atoms under strain, as here, weren't compared with measurements. In those that were, a learned potential proposed how the atoms shift, which relaxes them less fully, and so gives stiffer values. So this record's method is probably further below measured moduli, on average, than that comparison shows.", "properties": {"density": {"bar": "missed, with an error in a change of 9%, against a bar of 5.5% and 80% for predicting no change", "least_change_taken_as_resolved": "10%"}, "Young's modulus": {"bar": "unchecked", "least_change_taken_as_resolved": "22%"}}}, "atoms_in_the_cell": {"Ni": 70, "W": 30}, "density_g_per_cm3": 13.094, "youngs_modulus_gpa": 163.153, "mean_coordination": 12.14, "mean_bond_length_angstrom": 2.568, "formation_energy_ev_per_atom": 0.145, "bulk_modulus_gpa": 249.024, "shear_modulus_gpa": 58.654, "failures": [], "structure_from_the_learned_potential": {"cubic_cell_side_angstrom": 10.665, "positions_angstrom": {"Ni": [[0.718, 0.75, 8.749], [4.08, 4.518, 8.888], [5.886, 2.428, 2.294], [1.562, 2.629, 2.562], [4.455, 10.04, 5.196], [6.086, 8.819, 1.876], [9.117, 10.639, 8.945], [7.605, 0.152, 2.804], [1.091, 6.019, 0.98], [10.522, 2.584, 4.275], [6.158, 4.168, 4.294], [7.206, 4.49, 1.687], [9.34, 9.111, 4.82], [1.91, 5.674, 6.492], [5.76, 6.499, 8.089], [6.417, 4.21, 8.343], [4.189, 5.685, 4.094], [2.198, 10.541, 10.411], [8.724, 3.604, 5.457], [2.123, 9.818, 5.841], [4.2, 2.633, 5.692], [7.306, 7.833, 7.04], [6.045, 0.455, 6.838], [0.406, 0.137, 4.416], [9.794, 8.147, 0.722], [5.091, 0.067, 3.055], [9.581, 3.578, 1.514], [8.221, 8.046, 2.683], [8.845, 8.3, 9.0], [2.175, 8.941, 3.644], [10.562, 10.648, 0.363], [1.132, 7.514, 7.756], [3.428, 6.842, 8.194], [2.184, 7.768, 10.142], [2.543, 4.8, 2.472], [8.172, 9.973, 6.853], [5.909, 5.557, 10.303], [0.219, 4.784, 3.074], [8.129, 7.118, 4.905], [10.232, 4.535, 10.137], [1.494, 0.255, 2.167], [7.876, 3.972, 10.231], [8.056, 2.699, 3.319], [4.596, 8.233, 3.701], [6.835, 2.795, 6.507], [0.573, 3.112, 8.526], [10.494, 6.803, 9.692], [4.858, 2.471, 7.9], [9.544, 1.587, 7.209], [0.381, 9.106, 9.393], [3.958, 3.12, 3.436], [1.86, 6.311, 4.119], [9.232, 5.935, 1.286], [0.991, 2.157, 0.314], [9.964, 9.684, 2.555], [10.253, 5.771, 5.256], [10.371, 5.438, 7.738], [7.781, 1.95, 0.96], [5.731, 6.964, 5.464], [1.244, 8.641, 1.447], [3.618, 5.97, 0.008], [9.566, 7.474, 6.852], [2.611, 3.591, 7.245], [0.19, 3.713, 6.344], [3.55, 0.715, 6.952], [2.668, 3.858, 0.348], [7.356, 5.357, 6.393], [6.316, 6.487, 3.003], [0.728, 7.937, 5.397], [8.74, 3.687, 7.966]], "W": [[6.084, 1.548, 4.604], [4.618, 0.281, 9.224], [5.024, 8.809, 7.257], [3.564, 1.611, 1.251], [10.584, 9.791, 6.969], [9.918, 1.383, 2.271], [3.165, 7.126, 2.053], [10.549, 7.294, 3.105], [4.701, 4.909, 6.498], [4.869, 4.727, 1.806], [7.123, 1.683, 8.831], [2.792, 2.136, 9.219], [8.251, 9.966, 0.544], [3.251, 7.586, 5.752], [3.614, 9.572, 1.444], [8.69, 0.914, 5.041], [1.311, 1.549, 6.387], [7.303, 7.309, 0.4], [5.415, 3.007, 10.434], [2.827, 0.963, 4.14], [6.783, 9.496, 9.057], [2.055, 3.845, 4.756], [9.494, 2.117, 9.945], [5.917, 0.384, 0.756], [2.617, 9.386, 8.266], [8.184, 5.986, 8.805], [4.789, 8.101, 10.16], [6.803, 9.328, 4.66], [8.485, 5.186, 3.609], [1.727, 5.299, 9.127]]}}, "structure_relaxed_by_dft": {"cubic_cell_side_angstrom": 10.687, "positions_angstrom": {"Ni": [[0.766, 0.756, 8.709], [4.105, 4.546, 8.914], [5.879, 2.446, 2.318], [1.563, 2.66, 2.538], [4.372, 10.081, 5.226], [6.118, 8.848, 1.899], [9.15, 10.665, 8.908], [7.635, 0.088, 2.806], [1.086, 6.006, 0.962], [10.503, 2.72, 4.195], [6.217, 4.183, 4.274], [7.21, 4.477, 1.711], [9.259, 9.145, 4.771], [1.96, 5.67, 6.512], [5.721, 6.435, 8.059], [6.44, 4.19, 8.407], [4.185, 5.675, 4.145], [2.177, 10.612, 10.431], [8.681, 3.565, 5.472], [2.089, 9.856, 5.932], [4.221, 2.426, 5.724], [7.324, 7.787, 7.131], [5.974, 0.487, 6.874], [0.403, 0.082, 4.424], [9.837, 8.148, 0.695], [5.04, 0.025, 3.069], [9.672, 3.586, 1.527], [8.239, 7.982, 2.671], [8.935, 8.322, 8.91], [2.306, 9.043, 3.668], [10.604, 0.003, 0.341], [1.123, 7.543, 7.693], [3.415, 6.828, 8.237], [2.172, 7.741, 10.2], [2.541, 4.824, 2.499], [8.12, 9.992, 6.811], [5.954, 5.605, 10.353], [0.239, 4.884, 3.039], [8.091, 7.093, 4.93], [10.236, 4.535, 10.148], [1.527, 0.265, 2.16], [7.888, 3.955, 10.274], [8.081, 2.724, 3.291], [4.629, 8.195, 3.733], [6.724, 2.837, 6.501], [0.554, 3.122, 8.532], [10.543, 6.807, 9.68], [4.833, 2.466, 7.967], [9.594, 1.583, 7.189], [0.413, 9.146, 9.398], [3.954, 3.157, 3.495], [1.868, 6.359, 4.165], [9.215, 5.938, 1.262], [0.993, 2.196, 0.296], [9.938, 9.706, 2.54], [10.323, 5.797, 5.232], [10.37, 5.455, 7.738], [7.804, 1.965, 1.005], [5.709, 6.92, 5.552], [1.249, 8.71, 1.454], [3.679, 6.015, 0.012], [9.574, 7.486, 6.763], [2.647, 3.587, 7.262], [0.13, 3.72, 6.36], [3.449, 0.677, 7.106], [2.73, 3.898, 0.379], [7.402, 5.345, 6.46], [6.336, 6.48, 3.052], [0.71, 8.059, 5.319], [8.761, 3.653, 8.018]], "W": [[6.184, 1.494, 4.589], [4.613, 0.275, 9.291], [5.067, 8.818, 7.262], [3.568, 1.587, 1.25], [10.554, 9.796, 6.967], [9.935, 1.367, 2.279], [3.094, 7.152, 2.059], [10.616, 7.355, 3.059], [4.804, 4.723, 6.468], [4.865, 4.758, 1.837], [7.088, 1.68, 8.89], [2.784, 2.191, 9.292], [8.294, 10.0, 0.525], [3.237, 7.645, 5.774], [3.652, 9.559, 1.346], [8.719, 0.95, 5.032], [1.299, 1.617, 6.297], [7.334, 7.415, 0.358], [5.403, 3.03, 10.482], [2.786, 1.005, 4.131], [6.845, 9.538, 9.059], [2.029, 3.846, 4.776], [9.498, 2.09, 9.973], [5.953, 0.381, 0.784], [2.7, 9.305, 8.355], [8.213, 5.985, 8.823], [4.851, 8.126, 10.119], [6.742, 9.373, 4.691], [8.536, 5.189, 3.598], [1.736, 5.277, 9.163]]}}, "run_times": ["tight r²SCAN relaxation in our DFT code, 6 runs (100 atoms): 30 to 57 s each on 16 vCPUs (AMD EPYC).", "r²SCAN relaxations in our DFT code at a strain of each sign, 27 runs (100 atoms): 48 to 221 s each on 16 vCPUs (AMD EPYC)."]}